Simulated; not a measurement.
{"property": "core-level binding energies and their shifts (XPS)", "surface": "bare Mo(110)", "species": "Ta(NtBu)(NEt2)3 ((tert-butylimido)tris(diethylamido)tantalum), adsorbed whole. Its Ta is bonded to 1 Mo of the surface; 3 of its N are each bonded to 1 Mo of the surface; 2 of its H are each bonded to 1 Mo of the surface; 1 of its C is bonded to 1 Mo of the surface.", "structure_from": "r²SCAN+rVV10 in our DFT code relaxed it, after a search with a learned potential. It's the lowest structure found in which the adsorbate stays whole, and its reactions, which may lead lower, weren't searched for. In that functional it lies at -3.55 eV from the clean slab and the free adsorbate.", "series": ["Core levels after adsorption of compounds of Ta on bare Mo(110), changing the ligands", "Core levels after adsorption of Ta(NtBu)(NEt2)3 on the close-packed faces of bare metals, changing the metal", "Core levels after adsorption of Ta(NtBu)(NEt2)3 on the metals, nitrides and oxides that meet in selective deposition, changing the surface"], "slab": "The slab was cut from the bulk crystal, with 4 atomic layers. The lowest 2 are held at the bulk's places. Its pattern was then repeated in a wider cell. Here its cell has 88 Mo, Ta, 16 C, 4 N and 39 H in all, on 1.54 nm², which makes 0.65 of the added species per nm².", "definition": "A binding energy is the energy that takes one electron out of that atom's core shell, with the other electrons relaxed and the nuclei held, as in the main line of an X-ray photoelectron spectrum (XPS). It counts from the Fermi level. For a shift from a gas, the clean face's work function is added. A shift is this line less the other, so that a positive one is a higher binding energy. Its initial-state part is the change in the depth of the shell's Kohn–Sham level without a hole, and its final-state part is the rest, which is negative where the hole is better screened. Satellites, multiplets and vibrations are left out.", "method": "Plane-wave PAW DFT in VASP 6.6.1, in r²SCAN, RPBE and PBEsol, all on that one structure, with a cutoff of 450 eV, real-space projectors, Gaussian smearing of 0.15 eV, a shifted 3×3 mesh, and the Coulomb kernel cut off across the vacuum. The PAW files are Mo_sv, Ta_pv, C, N_GW and H. Each energy is the difference of two self-consistent total energies, with and without the hole (ΔSCF). The hole is spherical and has no spin, and the rest of the core is frozen. The runs have no spin. The electron goes to the Fermi level. Our own classical correction, for a charge and its mirror image with the calculated dipole, takes out the repulsion of the hole's periodic images. Charges are Bader's, from critic2, and count the hole's own. They're only a rough guide to a shift, since a hole makes its atom's basin swell, and the border between two atoms of one element moves easily. So a species' gain of Bader electrons overstates what the hole draws from the slab, most of all where its atom is bonded to the surface. A bond here is a distance within about 0.4 Å of the sum of two covalent radii.", "scale": "The calculation gives only differences, so each functional is made to match one measured line of each element, which no shift depends on: Ta 4f7/2 at 21.6 eV from the Fermi level in tantalum (as given by the X-Ray Data Booklet); N 1s at 405.52 eV in NH3 gas (as given by Jana and Herbert, 2023); C 1s at 290.84 eV in CH4 gas (as given by Wang and Chong, 2025); Mo 3d5/2 at 227.9 eV from the Fermi level in molybdenum (as given by the X-Ray Data Booklet).", "known_errors": "Our lab check was on faces of metals, clean and with atoms or small molecules. r²SCAN missed 19 measured shifts of the substrate's own top atoms by 0.07 eV on average, or 20% of their mean size (RPBE by 0.06 eV and PBEsol by 0.06 eV), and by 0.1 at most, and had the right sign in 15 of the 15 of 0.2 eV or more. It missed 34 binding energies by 0.20 eV on average, or 0.05% (RPBE by 0.26 eV and PBEsol by 0.27 eV), and by 0.7 at most. In a change of those from one species or surface to another it missed by 0.29 eV, or 23% of the changes' mean size. That met our own marks. It had no case like this one, with such a species on this sort of substrate, so these values' errors may be larger. A transition metal's own line in a compound is less sure: r²SCAN missed 6 measured shifts of Ti, Cr, Fe and Co between gases by 0.45 eV on average, or 18% (HSE06 by 0.30 eV). The scale of Ta is set in a metallic crystal, and carries over to other materials less well. On such scales r²SCAN's binding energies of gases were off from measurements by -0.1 to +0.1 eV for Sn, -1.2 to -0.3 eV for Ti, -1.1 to -0.3 eV for Cr, +0.3 to +0.4 eV for Fe and +0.2 to +0.9 eV for Co (at most 0.3%), and no other element was tested. A distance between such a line and another element's has that error too, and shifts between like compounds should be surer. On the molecules by which we chose the PAW files, r²SCAN's shifts differed on average from those of all-electron PySCF, whose whole core relaxes, by 0.19 eV for Ta (6%; 3 molecules; 0.07 eV in the final-state part alone), 0.04 eV for N (1%; 8 molecules; 0.02 eV in the final-state part alone), 0.05 eV for C (1%; 10 molecules; 0.03 eV in the final-state part alone) and 0.17 eV for Mo (3%; 4 molecules; 0.04 eV in the final-state part alone). In tests on Al, Cu or Ru, a line moved by 0.02 eV on average and 0.07 at most with the holes twice as far apart, at the same coverage (6 holes, in PBEsol); by 0.01 eV on average and 0.02 at most with a finer k-mesh (6 holes, in PBEsol); by 0.04 eV on average and 0.14 at most with a cutoff of 600 eV and exact projectors (6 holes, in r²SCAN). At the top of a tall species the holes' distance moved one by 0.11 eV. No thicker slab of a metal was tested. No shift of a surface species from a free molecule was checked against measurements, and such a one also has the error of the face's vacuum level. The lines are for this coverage, and include the field of the species in the other cells. In three PBEsol tests outside metals, a quarter of the coverage moved a line by 0.14 to 0.37 eV, or 14 to 27% of the species' change to the vacuum level. A line also depends on its structure: bonds 0.02 Å shorter moved one molecule's Hf 4f by 0.22 eV.", "substrate": {"about": "Its own lines are of a hole in a supercell of 64 atoms of the bulk crystal, at the slab's calculated lattice. The scales' crystals have lattices of their own, so even a pure metal's line can differ a little from the one that sets its scale.", "binding_energy_eV": {"Mo 3d5/2": {"r²SCAN": 227.9, "RPBE": 227.9, "PBEsol": 227.9}}, "clean_face's_work_function_eV": {"r²SCAN": 4.63, "RPBE": 4.45, "PBEsol": 4.74}, "work_function_with_the_species_in_r²SCAN_eV": 3.01}, "lines": [{"line": "Ta 4f7/2", "atom": "Ta1", "which_is": "Ta in Ta(NtBu)(NEt2)3, bonded to 4 N, and to Mo of the surface", "atoms_like_it_with_itself": 1, "bond_lengths_ang": {"N": [2.02, 2.03, 2.31, 2.33], "surface Mo": [2.72]}, "height_over_the_clean_face's_outermost_heavy_atom_ang": 2.4, "binding_energy_eV": {"r²SCAN": 23.39, "RPBE": 23.24, "PBEsol": 23.17}, "shifts": [{"from": "free Ta(NtBu)(NEt2)3's Ta bonded to 4 N", "eV": {"r²SCAN": -0.81, "RPBE": -0.79, "PBEsol": -0.54}, "initial-state_part_in_r²SCAN_eV": 1.83, "final-state_part_in_r²SCAN_eV": -2.64}], "in_r²SCAN": {"bader_charge_without_and_with_the_hole_e": [1.77, 1.25], "species'_gain_of_bader_electrons_with_the_hole": 1.22, "correction_for_the_hole's_images_already_included_eV": 0.0}}, {"line": "N 1s", "atom": "N2", "which_is": "N in Ta(NtBu)(NEt2)3, bonded to C and Ta, and to Mo of the surface", "atoms_like_it_with_itself": 1, "bond_lengths_ang": {"C": [1.49], "Ta": [2.02], "surface Mo": [2.06]}, "height_over_the_clean_face's_outermost_heavy_atom_ang": 2.3, "binding_energy_eV": {"r²SCAN": 396.87, "RPBE": 396.95, "PBEsol": 397.15}, "shifts": [{"from": "free Ta(NtBu)(NEt2)3's N bonded to C and Ta", "eV": {"r²SCAN": -0.06, "RPBE": -0.08, "PBEsol": 0.1}, "initial-state_part_in_r²SCAN_eV": 2.29, "final-state_part_in_r²SCAN_eV": -2.35}], "in_r²SCAN": {"bader_charge_without_and_with_the_hole_e": [-1.26, -1.2], "species'_gain_of_bader_electrons_with_the_hole": 0.82, "correction_for_the_hole's_images_already_included_eV": 0.0}}, {"line": "C 1s", "atom": "C3", "which_is": "C in Ta(NtBu)(NEt2)3, bonded to 3 H and C, and to Mo of the surface", "atoms_like_it_with_itself": 1, "bond_lengths_ang": {"H": [1.09, 1.1, 1.13], "C": [1.51], "surface Mo": [2.58]}, "height_over_the_clean_face's_outermost_heavy_atom_ang": 2.6, "binding_energy_eV": {"r²SCAN": 284.58, "RPBE": 284.58, "PBEsol": 284.57}, "shifts": [{"from": "free Ta(NtBu)(NEt2)3's C bonded to 3 H and C (the mean of 6 such atoms, at 290.05 eV in r²SCAN, which lie from 289.90 to 290.23)", "eV": {"r²SCAN": -0.83, "RPBE": -0.97, "PBEsol": -0.75}, "initial-state_part_in_r²SCAN_eV": 1.96, "final-state_part_in_r²SCAN_eV": -2.79}], "in_r²SCAN": {"bader_charge_without_and_with_the_hole_e": [-0.12, -1.18], "species'_gain_of_bader_electrons_with_the_hole": 0.6, "correction_for_the_hole's_images_already_included_eV": 0.0}}, {"line": "N 1s", "atom": "N4", "which_is": "N in Ta(NtBu)(NEt2)3, bonded to 2 C and Ta, and to Mo of the surface", "atoms_like_it_with_itself": 2, "bond_lengths_ang": {"C": [1.47, 1.48], "Ta": [2.33], "surface Mo": [2.21]}, "height_over_the_clean_face's_outermost_heavy_atom_ang": 2.4, "binding_energy_eV": {"r²SCAN": 398.21, "RPBE": 398.25, "PBEsol": 398.41}, "shifts": [{"from": "free Ta(NtBu)(NEt2)3's N bonded to 2 C and Ta", "eV": {"r²SCAN": 0.02, "RPBE": -0.05, "PBEsol": 0.16}, "initial-state_part_in_r²SCAN_eV": 2.08, "final-state_part_in_r²SCAN_eV": -2.06}], "in_r²SCAN": {"bader_charge_without_and_with_the_hole_e": [-1.22, -1.19], "species'_gain_of_bader_electrons_with_the_hole": 0.69, "correction_for_the_hole's_images_already_included_eV": -0.01}}, {"line": "N 1s", "atom": "N5", "which_is": "N in Ta(NtBu)(NEt2)3, bonded to 2 C and Ta", "atoms_like_it_with_itself": 1, "bond_lengths_ang": {"C": [1.45, 1.46], "Ta": [2.03]}, "height_over_the_clean_face's_outermost_heavy_atom_ang": 3.8, "binding_energy_eV": {"r²SCAN": 397.91, "RPBE": 397.94, "PBEsol": 398.08}, "shifts": [{"from": "free Ta(NtBu)(NEt2)3's N bonded to 2 C and Ta", "eV": {"r²SCAN": -0.27, "RPBE": -0.36, "PBEsol": -0.17}, "initial-state_part_in_r²SCAN_eV": 1.42, "final-state_part_in_r²SCAN_eV": -1.69}], "in_r²SCAN": {"bader_charge_without_and_with_the_hole_e": [-1.26, -1.18], "species'_gain_of_bader_electrons_with_the_hole": 0.77, "correction_for_the_hole's_images_already_included_eV": -0.04}}, {"line": "C 1s", "atom": "C6", "which_is": "C in Ta(NtBu)(NEt2)3, bonded to 2 H, N and C", "atoms_like_it_with_itself": 6, "bond_lengths_ang": {"H": [1.09, 1.09], "N": [1.48], "C": [1.52]}, "height_over_the_clean_face's_outermost_heavy_atom_ang": 3.0, "binding_energy_eV": {"r²SCAN": 285.47, "RPBE": 285.43, "PBEsol": 285.43}, "shifts": [{"from": "free Ta(NtBu)(NEt2)3's C bonded to 2 H, N and C (the mean of 6 such atoms, at 290.82 eV in r²SCAN, which lie from 290.63 to 291.03)", "eV": {"r²SCAN": -0.72, "RPBE": -0.86, "PBEsol": -0.67}, "initial-state_part_in_r²SCAN_eV": 1.33, "final-state_part_in_r²SCAN_eV": -2.05}], "in_r²SCAN": {"bader_charge_without_and_with_the_hole_e": [0.37, -0.77], "species'_gain_of_bader_electrons_with_the_hole": 0.6, "range_of_the_like_atoms'_initial-state_shifts_from_this_one_eV": [-0.04, 0.51], "correction_for_the_hole's_images_already_included_eV": -0.01}}, {"line": "C 1s", "atom": "C7", "which_is": "C in Ta(NtBu)(NEt2)3, bonded to N and 3 C", "atoms_like_it_with_itself": 1, "bond_lengths_ang": {"N": [1.49], "C": [1.54, 1.54, 1.54]}, "height_over_the_clean_face's_outermost_heavy_atom_ang": 3.2, "binding_energy_eV": {"r²SCAN": 286.25, "RPBE": 286.23, "PBEsol": 286.3}, "shifts": [{"from": "free Ta(NtBu)(NEt2)3's C bonded to N and 3 C", "eV": {"r²SCAN": 0.08, "RPBE": -0.06, "PBEsol": 0.11}, "initial-state_part_in_r²SCAN_eV": 1.99, "final-state_part_in_r²SCAN_eV": -1.91}], "in_r²SCAN": {"bader_charge_without_and_with_the_hole_e": [0.41, -0.64], "species'_gain_of_bader_electrons_with_the_hole": 0.64, "correction_for_the_hole's_images_already_included_eV": -0.02}}, {"line": "C 1s", "atom": "C8", "which_is": "C in Ta(NtBu)(NEt2)3, bonded to 3 H and C", "atoms_like_it_with_itself": 8, "bond_lengths_ang": {"H": [1.09, 1.09, 1.09], "C": [1.54]}, "height_over_the_clean_face's_outermost_heavy_atom_ang": 4.7, "doubt": "With a hole in every cell the work function is under 2 eV, so the species probably draws too many electrons. In one such test, putting the holes twice as far apart cut those by 30%, and the line by 0.11 eV. The hole draws much of an electron from the slab, although it lies over 4 Å above the surface. That state may be weak in a spectrum, whose main line would then lie higher.", "binding_energy_eV": {"r²SCAN": 285.37, "RPBE": 285.37, "PBEsol": 285.33}, "shifts": [{"from": "free Ta(NtBu)(NEt2)3's C bonded to 3 H and C (the one at 289.68 eV in r²SCAN, 1.53 Å from its heavy neighbour)", "eV": {"RPBE": 0.17, "PBEsol": 0.33}, "initial-state_part_in_r²SCAN_eV": 1.9, "final-state_part_in_r²SCAN_eV": -1.58}], "in_r²SCAN": {"bader_charge_without_and_with_the_hole_e": [0.06, -1.08], "species'_gain_of_bader_electrons_with_the_hole": 0.66, "range_of_the_like_atoms'_initial-state_shifts_from_this_one_eV": [-0.22, 0.38], "correction_for_the_hole's_images_already_included_eV": -0.06}}, {"line": "Mo 3d5/2", "atom": "Mo9", "which_is": "surface Mo bonded to H and 10 Mo, and to C of the species", "atoms_like_it_with_itself": 1, "bond_lengths_ang": {"H": [2.09], "Mo": "2.69 to 3.16", "species C": [2.58]}, "height_over_the_clean_face's_outermost_heavy_atom_ang": 0.1, "binding_energy_eV": {"r²SCAN": 227.7, "RPBE": 227.7, "PBEsol": 227.71}, "shifts": [{"from": "the substrate's own line", "eV": {"r²SCAN": -0.19, "RPBE": -0.2, "PBEsol": -0.19}, "initial-state_part_in_r²SCAN_eV": -0.07, "final-state_part_in_r²SCAN_eV": -0.12}], "in_r²SCAN": {"bader_charge_without_and_with_the_hole_e": [0.06, -0.37], "correction_for_the_hole's_images_already_included_eV": 0.0}}, {"line": "Mo 3d5/2", "atom": "Mo10", "which_is": "surface Mo bonded to H and 10 Mo", "atoms_like_it_with_itself": 1, "bond_lengths_ang": {"H": [2.08], "Mo": "2.65 to 3.16"}, "height_over_the_clean_face's_outermost_heavy_atom_ang": 0.0, "binding_energy_eV": {"r²SCAN": 227.62, "RPBE": 227.62, "PBEsol": 227.63}, "shifts": [{"from": "the substrate's own line", "eV": {"r²SCAN": -0.27, "RPBE": -0.27, "PBEsol": -0.26}, "initial-state_part_in_r²SCAN_eV": -0.15, "final-state_part_in_r²SCAN_eV": -0.12}], "in_r²SCAN": {"bader_charge_without_and_with_the_hole_e": [0.04, -0.39], "correction_for_the_hole's_images_already_included_eV": 0.0}}, {"line": "Mo 3d5/2", "atom": "Mo11", "which_is": "surface Mo bonded to 10 Mo, and to N of the species", "atoms_like_it_with_itself": 3, "bond_lengths_ang": {"Mo": "2.63 to 3.25", "species N": [2.21]}, "height_over_the_clean_face's_outermost_heavy_atom_ang": 0.2, "binding_energy_eV": {"r²SCAN": 227.83, "RPBE": 227.82, "PBEsol": 227.82}, "shifts": [{"from": "the substrate's own line", "eV": {"r²SCAN": -0.06, "RPBE": -0.08, "PBEsol": -0.07}, "initial-state_part_in_r²SCAN_eV": 0.06, "final-state_part_in_r²SCAN_eV": -0.12}], "in_r²SCAN": {"bader_charge_without_and_with_the_hole_e": [0.31, -0.16], "range_of_the_like_atoms'_initial-state_shifts_from_this_one_eV": [-0.01, 0.06], "correction_for_the_hole's_images_already_included_eV": 0.0}}, {"line": "Mo 3d5/2", "atom": "Mo12", "which_is": "surface Mo bonded to 10 Mo, and to Ta of the species", "atoms_like_it_with_itself": 1, "bond_lengths_ang": {"Mo": "2.63 to 3.23", "species Ta": [2.72]}, "height_over_the_clean_face's_outermost_heavy_atom_ang": 0.0, "binding_energy_eV": {"r²SCAN": 227.56, "RPBE": 227.57, "PBEsol": 227.56}, "shifts": [{"from": "the substrate's own line", "eV": {"r²SCAN": -0.34, "RPBE": -0.33, "PBEsol": -0.33}, "initial-state_part_in_r²SCAN_eV": -0.35, "final-state_part_in_r²SCAN_eV": 0.01}], "in_r²SCAN": {"bader_charge_without_and_with_the_hole_e": [-0.13, -0.59], "correction_for_the_hole's_images_already_included_eV": 0.0}}], "agreement_of_the_functionals": {"shifts_whose_sign_they_agree_on": 8, "shifts_whose_sign_they_disagree_on": 0, "other_shifts_within_0.1_eV_of_zero_in_one_or_more": 4, "their_mean_span": "0.14 eV, or 41% of the shifts' mean size"}, "clean_face's_top_atoms'_binding_energies_in_r²SCAN_eV": ["Mo bonded to 10 Mo, 0.0 Å deep: 227.71", "Mo bonded to 14 Mo, 2.1 Å deep: 228.03"], "structure": {"about": "In Å, with z along the outward normal. The atoms with lines are numbered, and the rest of the species and the slab's nearest atoms follow.", "cell_ang": [[12.963, 0.0, 0.0], [-6.1, 11.862, 0.0], [0.0, 0.0, 24.0]], "atoms": ["Ta1 0.00 0.00 0.00", "N2 -1.48 1.37 -0.10", "C3 3.69 0.16 0.20", "N4 -1.64 -1.66 -0.01", "N5 0.98 -1.06 1.43", "C6 -1.15 -2.89 0.63", "C7 -2.31 2.20 0.82", "C8 -1.85 2.12 2.29", "Mo9 3.70 -0.37 -2.33", "Mo10 -2.01 -4.16 -2.37", "Mo11 -1.54 -1.45 -2.21", "Mo12 1.02 -0.90 -2.35", "C -3.79 1.78 0.86", "C -2.32 3.68 0.41", "H -2.01 1.12 2.69", "H -2.45 2.80 2.89", "H -0.80 2.40 2.42", "H -4.38 2.56 1.36", "H -3.95 0.85 1.39", "H -4.21 1.70 -0.16", "H -3.13 3.91 -0.31", "H -1.37 4.04 -0.01", "H -2.55 4.33 1.25", "C -3.35 -1.55 1.89", "C -3.03 -1.42 0.40", "C -1.98 -4.15 0.47", "H -3.23 -2.57 2.26", "H -4.39 -1.26 2.06", "H -2.71 -0.89 2.49", "H -3.31 -0.43 0.05", "H -3.72 -2.15 -0.12", "H -1.03 -2.70 1.71", "H -0.14 -3.08 0.25", "H -1.76 -4.85 1.28", "H -1.66 -4.77 -0.41", "H -3.06 -4.00 0.44", "C 2.91 1.36 0.70", "N 1.60 1.67 0.08", "C 1.13 2.87 0.80", "C 2.00 4.13 0.72", "H 4.32 -0.26 0.99", "H 4.45 0.48 -0.57", "H 3.03 -0.65 -0.14", "H 3.57 2.24 0.58", "H 2.75 1.25 1.78", "H 0.14 3.10 0.41", "H 1.02 2.62 1.86", "H 2.53 4.20 -0.25", "H 1.39 5.02 0.86", "H 2.81 4.14 1.46", "C 1.13 0.03 3.72", "C 0.29 -0.64 2.63", "C 2.02 -2.06 1.64", "C 1.65 -3.28 2.49", "H 1.57 0.96 3.37", "H 1.94 -0.63 4.05", "H 0.51 0.25 4.59", "H -0.49 0.08 2.33", "H -0.27 -1.47 3.08", "H 2.34 -2.42 0.65", "H 2.90 -1.60 2.10", "H 0.86 -3.88 2.05", "H 2.54 -3.91 2.59", "H 1.34 -3.00 3.50", "Mo -1.32 1.32 -2.15", "Mo -3.56 3.46 -2.42", "Mo 1.82 4.51 -2.36", "Mo 1.43 1.73 -2.16", "Mo -4.30 -1.99 -2.37", "Mo -0.85 4.01 -2.40", "Mo -3.95 0.73 -2.40", "Mo -0.86 -5.21 -4.52", "Mo -3.13 -3.03 -4.50", "Mo -0.10 0.19 -4.50", "Mo 4.11 2.37 -2.42", "Mo 3.33 -3.03 -2.40", "Mo 2.55 0.72 -4.51", "Mo -2.37 -6.84 -2.41", "Mo 4.86 -1.43 -4.53", "Mo 6.40 0.20 -2.42", "Mo 2.22 -1.98 -4.55", "Mo 0.69 -3.60 -2.40", "Mo -4.69 -4.68 -2.40", "Mo -0.47 -2.51 -4.52", "Mo -2.74 -0.33 -4.49", "Mo 2.96 -5.71 -2.40", "Mo -3.53 -5.74 -4.53", "Mo 0.28 -6.28 -2.40"]}, "run_times": ["the ground state of a slab in VASP, in PBEsol and then RPBE and then r²SCAN (148 atoms): 8,053 s on 16 vCPUs (AMD EPYC).", "a core hole of a slab in VASP, in PBEsol and then RPBE and then r²SCAN, 12 runs (148 atoms): 7,420 to 11,574 s each on 16 vCPUs (AMD EPYC, Intel Xeon)."]}